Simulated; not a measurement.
{"formula": "CaLa2Pd9", "space_group": "R-3m", "property": "electric field gradients and quadrupole couplings", "method": {"name": "r²SCAN", "program": "our DFT code", "known_error": "In our tests on 74 crystals, 83 quadrupole couplings of various elements lay typically 10% from the measured ones, and within 25% four times in five, though small ones can be far off."}, "notes": ["The gradients are for atoms at rest. Vzz is the tensor's principal value of largest size. A coupling is the size of eQVzz/h, for the isotope's tabulated quadrupole moment Q (Stone, IAEA, INDC(NDS)-0833, 2021). A site's number counts its element's sites in the structure's order."], "caution": "Some of these results are doubtful; see the notes after them.", "structure": {"cell": {"a": 5.397, "c": 27.116}, "sites": [["Ca", "3a", 0, 0, 0], ["La", "6c", 0, 0, 0.1363], ["Pd", "3b", 0, 0, 0.5], ["Pd", "6c", 0, 0, 0.333], ["Pd", "18h", 0.1656, 0.8344, 0.2497]], "relaxed_in": "r²SCAN", "starting_structure": "a calculated one from the Alexandria database"}, "values": {"sites": {"Ca": {"Vzz_1e21_V_per_m2": 3.61, "asymmetry": 0.0, "isotope": "43Ca", "quadrupole_coupling_size_MHz": 3.57, "highest_NQR_line_MHz": 0.764}, "La": {"Vzz_1e21_V_per_m2": 2.28, "asymmetry": 0.0, "Vzz_axis": "along c", "isotope": "139La", "quadrupole_coupling_size_MHz": 11.4, "highest_NQR_line_MHz": 2.44}, "Pd1": {"Vzz_1e21_V_per_m2": -14.6, "asymmetry": 0.0, "isotope": "105Pd", "quadrupole_coupling_size_MHz": 233, "highest_NQR_line_MHz": 69.9}, "Pd2": {"Vzz_1e21_V_per_m2": -3.62, "asymmetry": 0.0, "isotope": "105Pd", "quadrupole_coupling_size_MHz": 57.8, "highest_NQR_line_MHz": 17.3}, "Pd3": {"Vzz_1e21_V_per_m2": -11.3, "asymmetry": 0.76, "isotope": "105Pd", "quadrupole_coupling_size_MHz": 180, "highest_NQR_line_MHz": 49.6}}}, "ground_state": {"method": "r²SCAN", "program": "our DFT code", "energy_above_hull_meV_per_atom": 57, "magnetic_order": "none"}, "notes_on_the_results": {"notes": ["The gradient at Pd1, Pd2 and Pd3 is what is left of large parts that cancel. In our repeats of gradients over 0.3 × 10²¹ V/m² that passed our other checks, our DFT code's and VASP's sizes differed by over a quarter at 3 of 36 sites of Pd and 12 of 55 of Pt.", "At Ca, Pd1, Pd2 and Pd3, a coarser mesh of k-points may change the gradient by up to a quarter, or by 0.04 × 10²¹ V/m² where it is small.", "The remaining notes are on the crystal's structure and ground state.", "Another structure of this formula, one from Alexandria in space group P4/mmm, lies 34 meV per atom below the crystal."]}, "run_times": {"this_property": ["Our DFT code, r²SCAN single point with electric field gradients (12 atoms, 864 k-points): 13 s on 16 vCPUs (Intel Xeon).", "Our DFT code, r²SCAN single point with electric field gradients (12 atoms, 500 k-points): 19 s on 4 vCPUs (AMD EPYC).", "Together these used 4.7 vCPU-minutes."]}}